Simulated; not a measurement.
{"formula": "Na2AgScI6", "space_group": "R3", "property": "relaxed structure and formation energy", "method": {"name": "r²SCAN+rVV10", "program": "our DFT code"}, "notes": ["DFT took every step of the relaxation. No distortion of lower symmetry was looked for, except any that an order of spins or orbitals brings, so the crystal may be unstable against one.", "The values with spin–orbit coupling rest on a further run, with no atom moved. All the others leave it out. In our tests on six compounds, our DFT code and VASP differed by 0.01 eV per atom on average in the coupling's effect on the formation energy.", "The hull is built from a list of measured and predicted phases of these elements, in the same method. Most of those were relaxed by a learned potential and then loosely by DFT, which in a few left the potential's cell as it was.", "In our tests the cohesive energies of 22 transition metals missed by 0.4 eV per atom on average, and a compound carries its elements' errors in proportion.", "A label such as Na1 counts that element's sites, in the structure's order.", "The formation energy is relative to bcc Na, fcc Ag, hcp Sc (ferromagnetic in r²SCAN+rVV10, unlike the real metal; the moments lower that metal by about 40 meV per Sc atom) and solid I₂.", "Our list of phases has no other structure of this formula, so none was compared.", "r²SCAN+rVV10 puts Cu's and Ag's filled d levels too high, so such a compound's gap is typically 1 to 2 eV too narrow, and can close.", "With spin–orbit coupling a gap in r²SCAN+rVV10 is usually too narrow, so it needn't be nearer the real one than the gap without."], "caution": "Some of these results are doubtful; see the notes after them.", "values": {"formation_energy_eV_per_atom": -1.178, "energy_above_hull_meV_per_atom": 39, "cohesive_energy_eV_per_atom": 3.01, "band_gap_eV": 2.56, "gap_is_direct": false, "least_direct_gap_eV": 2.61, "density_g_per_cm3": 4.43, "volume_Å3_per_atom": 36.0, "magnetic_order": "none", "formation_energy_with_spin_orbit_eV_per_atom": -1.162, "band_gap_with_spin_orbit_eV": 2.32, "least_direct_gap_with_spin_orbit_eV": 2.37, "dimensions_of_bonding": 3, "is_polar": true, "nearest_neighbours_Å": {"Ag–I": 2.76, "Sc–I": 2.83, "Na–I": 3.08}, "neighbours": {"Na1": "6 I (3 at 3.08 and 3 at 3.21 Å) [NaI₆ octahedron, angles 77 to 102°]", "Na2": "6 I (3 at 3.11 and 3 at 3.15 Å) [NaI₆ octahedron, angles 81 to 94°]", "Ag": "3 I at 2.76 Å [AgI₃ trigonal plane]", "Sc": "6 I (3 at 2.83 and 3 at 2.99 Å) [ScI₆ octahedron, angles 85 to 93°]", "I1": "1 Sc at 2.83 Å and 2 Na at 3.08 and 3.11 Å", "I2": "1 Ag at 2.76 Å, 1 Sc at 2.99 Å and 2 Na at 3.15 and 3.21 Å"}, "lowest_mixture_of_other_formulas": [{"formula": "NaI", "space_group": "Fm-3m", "share_of_atoms": 0.4, "formation_energy_eV_per_atom": -1.472, "structure_is_from": "the Materials Project"}, {"formula": "ScI3", "space_group": "R-3", "share_of_atoms": 0.4, "formation_energy_eV_per_atom": -1.437, "structure_is_by_analogy": true}, {"formula": "AgI", "space_group": "P6_3mc", "share_of_atoms": 0.2, "formation_energy_eV_per_atom": -0.269, "structure_is_from": "the Materials Project"}], "energy_above_that_mixture_meV_per_atom": 39, "lower_form_from_a_second_start": {"space_group": "R3", "cell": {"a": 7.505, "c": 21.745}, "sites": [["Na", "3a", 0, 0, 0], ["Na", "3a", 0, 0, 0.4954], ["Ag", "3a", 0, 0, 0.1597], ["Sc", "3a", 0, 0, 0.8243], ["I", "9b", 0.0205, 0.3519, 0.4133], ["I", "9b", 0.0141, 0.6539, 0.5705]]}}, "structure": {"cell": {"a": 7.709, "c": 20.98}, "sites": [["Na", "3a", 0, 0, 0], ["Na", "3a", 0, 0, 0.4808], ["Ag", "3a", 0, 0, 0.2127], ["Sc", "3a", 0, 0, 0.8046], ["I", "9b", 0.0333, 0.3501, 0.398], ["I", "9b", 0.0358, 0.6735, 0.5608]], "relaxed_in": "r²SCAN+rVV10", "before_relaxation": {"source": "a calculated one from the Alexandria database", "space_group": "R3", "cell": {"a": 7.834, "c": 22.109}, "sites": [["Na", "3a", 0, 0, 0], ["Na", "3a", 0, 0, 0.4811], ["Ag", "3a", 0, 0, 0.2159], ["Sc", "3a", 0, 0, 0.8027], ["I", "9b", 0.0343, 0.3534, 0.4016], ["I", "9b", 0.0384, 0.6672, 0.5581]]}}, "notes_on_the_results": {"notes": ["Through its 6 I, Na1 shares a face with 1 Sc, and corners with 6 Na (Na–I–Na 122 to 137°), 3 Ag and 3 Sc. Through its 6 I, Na2 shares edges with 3 Sc, and corners with 6 Na (Na–I–Na 122 to 137°) and 3 Ag. Through its 3 I, Ag shares corners with 6 Na and 3 Sc. Through its 6 I, Sc shares a face with 1 Na, edges with 3 Na, and corners with 3 Na and 3 Ag.", "Started from a learned potential's guess instead, DFT relaxes the crystal into another form, with space group R3 and 35.36 Å³ per atom, which is 6 meV per atom lower, and which the energy above the hull doesn't count.", "Neighbours in that form: Na1 has 6 I (3 at 3.12 and 3 at 3.15 Å) and 1 Ag at 3.47 Å [NaI₆ octahedron, angles 81 to 94°]. Na2 has 6 I (3 at 3.11 and 3 at 3.13 Å) [NaI₆ octahedron, angles 84 to 95°]. Ag has 6 I (3 at 3.03 and 3 at 3.12 Å) and 1 Na at 3.47 Å [AgI₆ octahedron, angles 84 to 92°]. Sc has 6 I (3 at 2.90 and 3 at 2.92 Å) [ScI₆ octahedron]. I1 has 1 Sc at 2.90 Å, 1 Ag at 3.12 Å and 2 Na at 3.12 and 3.13 Å. I2 has 1 Sc at 2.92 Å, 1 Ag at 3.03 Å and 2 Na at 3.11 and 3.15 Å. The shortest Na–Sc distance is 3.82 Å.", "The other values and the later notes are of the crystal, and not of that form.", "No moments survive from a start with parallel spins.", "The band gap is indirect, from a point near k = (0, 0, 0.33) to the zone-boundary point k = (0, 0.5, 1). The least direct gap lies at a point near k = (0, 0, 0.33). Here k is in the reciprocal axes of the conventional cell."], "on_the_method": {"known_error": "On compounds with a large volume per atom in our tests, it missed measured formation enthalpies by 0.06 eV per atom and volumes by 1.7% on average. Its competing phases and elements may have used any of our builds. Put on one zero, their energies agreed within 0.13 meV per atom in nine of ten, but about one magnetic run in fifty ended in another state."}}, "run_times": {"relaxation_and_ground_state": ["The learned potential PET-MAD, first guess at the structure, which DFT may not use (10 atoms): 18 s on 4 vCPUs (AMD EPYC).", "Our DFT code, r²SCAN+rVV10 single point, 3 runs (10 atoms): from 11 s (16 k-points) to 26 s (25 k-points, spin-polarised) on 4 vCPUs (Intel Xeon), summing to 61 s.", "Our DFT code, r²SCAN+rVV10 relaxation, 3 runs (10 atoms): from 21 s (16 k-points, 5 steps) to 47 s (3×3×3 k-mesh, 8 steps) on 4 vCPUs (Intel Xeon), summing to 93 s.", "Our DFT code, r²SCAN+rVV10 relaxation, 2 runs (10 atoms, 2 steps): 14 s (100 k-points) and 14 s (5×5×5 k-mesh) on 16 vCPUs (Intel Xeon).", "Our DFT code, r²SCAN+rVV10 single point with band energies, 2 runs (10 atoms, 3×3×3 k-mesh): 10 s (bands at 42 k-points) and 15 s (bands at 54 k-points) on 16 vCPUs (Intel Xeon).", "Our DFT code, r²SCAN+rVV10 single point with band energies (10 atoms, 3×3×3 k-mesh, bands at 21 k-points): 29 s on 4 vCPUs (Intel Xeon).", "Our DFT code, r²SCAN+rVV10+SOC single point with band energies, 2 runs (10 atoms, 16 k-points): 17 s (bands at 9 k-points) and 18 s (with a search for the band edges over many further k-points) on 16 vCPUs (Intel Xeon).", "Together these used 37 vCPU-minutes."]}}